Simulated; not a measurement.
{"material": "amorphous Sb₂₇Ge₁₄Te₅₉", "family": "selector and phase-change alloys", "design": {"base": "Te", "second": "Ge", "second_percent": 14, "third": "Sb", "third_percent": 27, "fourth": null, "fourth_percent": 0}, "nominal_atomic_percent": {"Ge": 14.0, "Sb": 27.0, "Te": 59.0}, "method": "One cell of this glass, which learned potentials quenched from the melt and DFT then relaxed. One cell's values scatter about the glass's. The melts were cooled under a load, which was chosen to bring six trial glasses near their measured densities. So fast a quench leaves more disorder than a real glass has, and the composition may really crystallise or unmix. VASP then calculated the cells in r²SCAN+rVV10 at one k-point, without spin. A cell counts as relaxed if no force is over 0.15 eV/Å. A learned potential proposes how the ions follow a strain or a field, and directions in which it slides are pinned. That can leave one cell's modulus a fifth too high. The moduli are Voigt's averages, an upper bound. Neighbours are counted within 0.4 Å of the sum of their covalent radii but not across four-membered rings, and their means are over the atoms. The mean bond length averages each kind of bond's median. The formation energy is from the elements' crystals and molecules, whose runs had their own cutoff and k-meshes, with no correction. The electrons' responses are plain r²SCAN's. The spectrum is of independent electrons on a finer mesh, with the empty bands raised by HSE06's shift. Tauc's line is fitted where α is 100,000 to 400,000 per cm. The index is at 1550 nm, from that spectrum alone. The index leaves out the defects' absorption, below the Tauc gap or under 0.25 eV in r²SCAN. A nearly gapless cell's index can be a fifth from the others'.", "check_against_measurements": {"summary": "Against measurements on chalcogenide films and glasses, this method's mean error, and its root-mean-square error in a change, were: density 3% low and 4% (32 cases, and 1 with no value); Young's modulus 14% low and 20% (32 cases); index 7% high and 11% (18 cases); dielectric constant κ 4% high and 24% (8 cases, and 2 with no value); Tauc gap 22% low and 29% (27 cases). Over amorphous materials of all sorts, they were 1% high and 2% for 50 bond lengths, and 1% high and 13% for 53 coordination numbers. Between like materials the Tauc gap did no better than predicting no change. There were too few cases to judge dielectric constant κ. No formation energy or thermal conductivity was compared.", "properties": {"density": {"bar": "met", "least_change_taken_as_resolved": "10%"}, "Young's modulus": {"bar": "missed, with an error in a change of 20%, against a bar of 13% and 44% for predicting no change", "least_change_taken_as_resolved": "22%"}, "refractive index": {"bar": "missed, with an error in a change of 11%, against a bar of 3.5% and 22% for predicting no change", "least_change_taken_as_resolved": "13%"}, "mean bond length": {"bar": "missed, with an error in a change of 2.7% among films, against a bar of 2% and 22% for predicting no change", "least_change_taken_as_resolved": "4%"}, "mean coordination number": {"bar": "missed, with an error in a change of 13% (15% among films), against a bar of 10% and 69% for predicting no change", "least_change_taken_as_resolved": "17%"}}, "failed": {"Tauc gap, between like materials": "an error in a change of 29%, against a bar of 9% and 24% for predicting no change"}}, "atoms_in_the_cell": {"Ge": 14, "Sb": 26, "Te": 58}, "density_g_per_cm3": 5.652, "youngs_modulus_gpa": 20.716, "mean_coordination": 2.735, "mean_bond_length_angstrom": 2.818, "formation_energy_ev_per_atom": 0.021, "bulk_modulus_gpa": 17.123, "shear_modulus_gpa": 7.978, "failures": [], "structure_from_the_learned_potential": {"cubic_cell_side_angstrom": 14.846, "positions_angstrom": {"Ge": [[6.343, 13.374, 8.63], [13.711, 12.263, 5.196], [2.063, 6.209, 12.673], [10.638, 8.626, 2.77], [7.266, 9.998, 5.38], [12.696, 7.044, 0.414], [7.39, 4.245, 4.693], [10.418, 10.993, 5.816], [12.016, 0.752, 4.271], [14.018, 13.7, 12.486], [0.246, 9.47, 10.166], [8.316, 7.672, 2.519], [12.634, 6.221, 11.158], [6.874, 8.97, 0.887]], "Sb": [[7.874, 0.803, 11.443], [0.76, 10.441, 14.208], [4.994, 12.167, 14.601], [12.741, 4.197, 7.969], [8.149, 0.706, 2.954], [11.824, 10.199, 12.298], [4.233, 2.797, 5.866], [10.529, 3.909, 1.748], [8.762, 5.197, 9.732], [10.987, 7.925, 7.932], [0.729, 8.55, 5.314], [0.748, 1.057, 6.463], [4.11, 5.948, 6.423], [2.998, 3.747, 0.894], [8.907, 6.242, 13.631], [2.209, 1.899, 11.677], [4.865, 5.507, 9.198], [12.894, 0.005, 0.901], [5.269, 11.797, 5.594], [7.036, 9.802, 11.95], [9.171, 14.635, 13.858], [3.617, 14.608, 3.088], [3.709, 14.225, 11.23], [1.567, 5.589, 7.682], [2.986, 7.831, 0.982], [14.246, 3.402, 13.948]], "Te": [[14.025, 8.209, 12.444], [4.762, 11.327, 8.35], [12.687, 10.652, 9.43], [7.3, 13.695, 6.211], [3.448, 8.691, 6.031], [11.348, 3.403, 10.386], [4.71, 9.869, 2.036], [12.692, 1.57, 6.951], [2.921, 7.271, 10.298], [13.685, 7.326, 8.656], [0.622, 5.286, 0.836], [10.515, 5.387, 6.695], [0.849, 11.148, 6.513], [0.174, 5.039, 5.178], [6.887, 3.274, 7.164], [1.062, 11.838, 11.726], [3.596, 14.751, 5.918], [7.093, 7.433, 4.845], [13.15, 2.486, 2.3], [11.913, 12.947, 10.905], [8.153, 12.918, 10.443], [0.951, 13.842, 8.675], [0.291, 4.507, 11.456], [1.985, 12.779, 0.514], [7.604, 4.017, 12.045], [14.586, 14.443, 4.086], [6.869, 7.448, 9.302], [9.715, 2.831, 4.366], [1.332, 1.19, 14.253], [8.667, 10.25, 7.601], [7.863, 11.145, 14.521], [5.693, 2.575, 3.297], [12.986, 11.428, 14.688], [10.595, 13.84, 2.236], [2.364, 2.976, 8.373], [4.015, 4.344, 13.163], [4.139, 5.837, 2.513], [6.195, 7.575, 13.567], [5.287, 0.03, 13.486], [2.244, 12.034, 3.175], [7.846, 5.333, 1.454], [8.033, 1.937, 0.409], [4.395, 10.723, 12.044], [6.04, 13.285, 2.48], [11.634, 13.155, 6.565], [12.994, 11.012, 3.083], [10.463, 8.625, 14.807], [14.632, 0.742, 10.468], [1.619, 2.947, 4.158], [11.694, 0.924, 13.331], [10.032, 7.473, 11.011], [10.0, 1.084, 9.531], [12.064, 8.995, 5.514], [11.931, 6.112, 2.917], [5.186, 0.781, 9.27], [0.725, 8.885, 2.413], [8.941, 11.106, 3.635], [11.652, 5.02, 13.795]]}}, "structure_relaxed_by_dft": {"cubic_cell_side_angstrom": 15.042, "positions_angstrom": {"Ge": [[6.482, 13.576, 8.74], [13.886, 12.395, 5.255], [1.993, 6.459, 12.761], [10.762, 8.598, 2.782], [7.323, 10.056, 5.484], [12.834, 7.044, 0.41], [7.528, 4.356, 4.78], [10.491, 11.012, 5.969], [12.132, 0.684, 4.287], [14.379, 13.923, 12.707], [15.005, 9.55, 10.337], [8.399, 7.781, 2.551], [12.864, 6.283, 11.415], [6.979, 9.114, 0.932]], "Sb": [[8.03, 0.823, 11.566], [0.915, 10.653, 14.3], [5.093, 12.406, 14.779], [12.88, 4.187, 8.118], [8.187, 0.785, 2.982], [11.927, 10.403, 12.818], [4.385, 2.822, 5.845], [10.719, 3.932, 1.857], [8.765, 5.256, 9.855], [11.136, 7.996, 8.315], [0.812, 8.737, 5.274], [0.78, 1.068, 6.437], [4.049, 6.019, 6.571], [3.109, 3.928, 0.811], [9.037, 6.242, 13.772], [2.291, 1.947, 11.66], [4.665, 5.639, 9.408], [13.022, 14.976, 0.894], [5.335, 11.928, 5.719], [7.019, 9.88, 12.289], [9.283, 14.812, 14.016], [3.772, 14.898, 3.077], [3.756, 14.464, 11.315], [1.389, 5.491, 7.5], [3.161, 8.041, 1.014], [14.516, 3.464, 14.089]], "Te": [[14.088, 8.426, 12.769], [4.895, 11.527, 8.5], [12.68, 10.795, 9.644], [7.379, 13.819, 6.292], [3.472, 8.77, 6.151], [11.457, 3.421, 10.497], [4.857, 10.039, 2.129], [12.884, 1.64, 6.988], [2.841, 7.53, 10.403], [13.859, 7.383, 8.863], [0.686, 5.374, 0.789], [10.634, 5.529, 6.957], [0.883, 11.318, 6.547], [0.279, 5.076, 4.906], [7.0, 3.337, 7.215], [1.097, 12.006, 11.8], [3.704, 14.994, 5.911], [7.242, 7.456, 4.908], [13.309, 2.417, 2.339], [12.19, 13.042, 11.283], [8.321, 13.148, 10.537], [0.885, 14.101, 8.679], [0.233, 4.65, 11.572], [2.101, 12.988, 0.461], [7.76, 4.054, 12.255], [14.613, 14.54, 3.977], [6.802, 7.43, 9.599], [9.855, 2.987, 4.454], [1.493, 1.359, 14.288], [8.719, 10.321, 7.74], [7.996, 11.26, 14.743], [5.821, 2.691, 3.254], [13.367, 11.633, 15.03], [10.721, 14.027, 2.233], [2.315, 2.924, 8.269], [3.981, 4.681, 13.222], [4.222, 5.963, 2.527], [6.255, 7.624, 13.887], [5.3, 0.059, 13.618], [2.337, 12.342, 3.154], [8.028, 5.448, 1.384], [8.196, 1.942, 0.396], [4.395, 10.862, 12.406], [6.215, 13.56, 2.584], [11.75, 13.222, 6.57], [12.981, 10.73, 3.436], [10.604, 8.665, 0.025], [14.84, 0.719, 10.599], [1.789, 2.94, 4.03], [11.819, 0.842, 13.485], [10.11, 7.552, 11.055], [10.175, 1.04, 9.699], [12.268, 9.088, 5.658], [12.131, 6.173, 2.99], [5.256, 0.769, 9.335], [0.882, 9.061, 2.404], [9.048, 11.169, 3.768], [11.753, 5.025, 13.977]]}}, "run_times": ["melt and quench on a learned NEP in LAMMPS, and an anneal on PET-MAD-S 1.6, 6 runs (98 to 102 atoms): 816 to 1,701 s each on 4 vCPUs (AMD EPYC, Intel Xeon).", "r²SCAN+rVV10 relaxation in VASP, 6 runs (98 to 102 atoms): 689 to 1,761 s each on 16 vCPUs (AMD EPYC, Intel Xeon).", "r²SCAN response to a field in VASP, with no result, 3 runs: 121 to 8,511 s each on 16 vCPUs (AMD EPYC, Intel Xeon).", "r²SCAN+rVV10 elastic constants in VASP, 6 runs (98 to 102 atoms): 782 to 1,614 s each on 16 vCPUs (AMD EPYC, Intel Xeon).", "HSE06 levels in VASP, 4 runs (98 to 102 atoms): 156 to 253 s each on 16 vCPUs (AMD EPYC).", "r²SCAN optical spectrum in VASP, 4 runs (98 to 102 atoms): 472 to 986 s each on 16 vCPUs (AMD EPYC).", "r²SCAN response to a field in VASP (102 atoms): 9,580 s on 16 vCPUs (AMD EPYC).", "r²SCAN+rVV10 force constants in VASP (102 atoms): 802 s on 16 vCPUs (Intel Xeon)."]}